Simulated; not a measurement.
{"layers_of": "H", "formula": "H", "series": "Only the coverage changes.", "face": "Pt(111)", "about": "Part of a network of reactions for the thermal atomic layer deposition of Pt on itself. The slab was cut from the crystal at rev-vdW-DF2's lattice (a = 3.954 Å), and is 6.8 Å thick, with its lowest 50% of atoms held. In rev-vdW-DF2's tests of this slab with Cl, CO and an adatom, a finer k-mesh than the energies' moved an energy of adsorption by up to 0.02 eV (1.5%), a wider cell (where the site was the same) by 0.03 eV (1.7%), and more held layers by 0.04 eV (2.7%), where the percentages are of those energies' mean size.", "method": "Plane-wave PAW DFT in our DFT code. rev-vdW-DF2 made the structures and vibrations, from starts that learned potentials proposed, and r²SCAN+rVV10, optB88-vdW and RPBE are single points on those structures. optB88-vdW is close kin to rev-vdW-DF2, so their agreement shows little. RPBE has no dispersion, so it binds large fragments too weakly, to the slab and to each other. A star marks what is adsorbed. Energies are electronic, with no zero-point energy unless they say so. PET-MAD ran with D3 dispersion. The slab is Pt76, with its lowest 38 atoms held, in a cell of 1.29 nm² by 22.5 Å, with a dipole correction. Its k-mesh is 2×2 shifted for structures and 3×3 shifted for energies, which are extrapolated from a Gaussian smearing of 0.2 eV. Each energy had a search for lower electronic states. rev-vdW-DF2's also tested for a magnet, and the other methods have spin only where it found one. Each layer is the lowest that was found with every copy whole and touching the slab, and with no atom of the slab over about 1.8 Å from its site. It has to repeat with the cell, so an order that doesn't fit is missed. Copies may not come within bonding distance, of about 1.25 single bonds, except by metal, Si or B atoms, or as bare P. Nothing here tests a layer against breaking up, or against a compound of the film.", "known_errors": ["Against 9 binding energies of H, O and small molecules on Ru, Rh and Ir, derived from measurements, the mean absolute error was 0.33 eV (29% of the mean size) in rev-vdW-DF2, 0.49 (43%) in r²SCAN+rVV10, 0.33 (29%) in optB88-vdW and 0.29 (25%) in RPBE. In rev-vdW-DF2, all of them were too strong. RPBE's error is mostly that of NH₃ and two alkanes, which it binds too weakly or not at all. In rev-vdW-DF2, 7 differences between them of over 0.2 eV (0.61 on average) were 25% off, and 100% had the right sign. So rev-vdW-DF2 missed our pass mark (0.2 eV and 25%, with differences under 50% off and 85% right in sign). Trends between faces are barely tested. No measured case had a halogen, a precursor or a large ligand, or was on Mo or a compound.", "Against the 7 densest layers seen in vacuum on Ru and Rh, the mean absolute error was 0.10 of a layer (17% of the mean size) in rev-vdW-DF2, 0.14 (23%) in r²SCAN+rVV10, 0.10 (17%) in optB88-vdW and 0.08 (14%) in RPBE. Ours end where one more molecule binds by under 30 kT, partly at assumed temperatures, and Cl's and Br's were 56% and 31% too dense in rev-vdW-DF2, though slow sticking may limit the measured ones. Against 2 measured falls of binding with coverage on Ru, the mean absolute error was 0.18 eV (41% of the mean size) in rev-vdW-DF2, 0.15 (34%) in r²SCAN+rVV10, 0.18 (40%) in optB88-vdW and 0.07 (16%) in RPBE. So rev-vdW-DF2 met our pass mark (20% in the layers, and 0.2 eV and 50% in the falls). No measured case was of a large ligand, or on Mo or a compound.", "For 42 random fragments and faces, a search twice as long from another seed differed by 0.010 eV a copy on average over 216 counts (4% of their mean change with coverage), and 0.24 at worst, where no atom of the slab had moved by over 0.8 Å. Where one had, it was 0.037 eV a copy on average over 69 counts (11% of their mean change with coverage), and 0.23 at worst.", "In 54 random cases with no spin in the narrower cells, VASP's r²SCAN+rVV10 gave the changes in a copy's mean energy with coverage within 0.011 eV of this program's on average (2.4% of their mean size), and 0.05 eV at worst."], "search": "At each count the learned potential PET-MAD began 64 to 96 relaxations, of ordered and random arrangements and of changes to the lowest. Another learned potential also ranked the lowest, with short anneals. DFT relaxed up to 4 of each count, and a lower one may exist.", "reaction": "½ H2(g) → H*", "how_to_read": "A further copy's energy is the mean for those added since the row before. Structures have z from the clean slab's highest atom. Only the last listed copy vibrates, with everything else still, and it needn't be a typical one.", "clean_face_in_rev-vdW-DF2": {"sides_Å": [[12.19, 0.0], [-6.09, 10.55]], "repeats_of_its_smallest_cell": 19, "work_function_eV": 5.95, "highest_atoms_Å": "Pt -1.60 6.85 -2.30; Pt -1.92 9.63 -2.30; Pt 1.61 0.18 -2.30; Pt 1.29 2.96 -2.30; Pt 0.96 5.74 -2.30; Pt 0.64 8.51 -2.30; Pt 3.85 1.85 -2.30; Pt 3.53 4.63 -2.30; Pt 3.21 7.40 -2.30; Pt 2.89 10.18 -2.30; Pt 6.42 0.74 -2.30; Pt 6.10 3.52 -2.30; Pt 5.78 6.29 -2.30; Pt 5.45 9.07 -2.30; Pt 8.66 2.40 -2.30; Pt 8.34 5.18 -2.30; Pt -4.17 7.96 -2.30; Pt 11.23 1.29 -2.30; Pt -1.28 4.07 -2.30; Pt -3.20 6.67 0.00; Pt -3.52 9.45 0.00; Pt 0.01 0.00 0.00; Pt -0.31 2.78 0.00; Pt -0.63 5.56 0.00; Pt -0.96 8.34 0.00; Pt 2.25 1.67 0.00; Pt 1.93 4.45 0.00; Pt 1.61 7.23 0.00; Pt 1.29 10.01 0.00; Pt 4.82 0.56 0.00; Pt 4.50 3.34 0.00; Pt 4.18 6.12 0.00; Pt 3.86 8.89 0.00; Pt 7.06 2.23 0.00; Pt 6.74 5.01 0.00; Pt 6.42 7.78 0.00; Pt 9.63 1.12 0.00; Pt 9.31 3.89 0.00"}, "layers": [{"copies": 1, "per_nm²": 0.8, "each_further_copy_eV": {"rev-vdW-DF2": -0.46, "r²SCAN+rVV10": -0.61, "optB88-vdW": -0.38, "RPBE": -0.3, "range": "0.31 eV, 71% of their mean size (0.23 eV without RPBE)", "signs": "agree"}, "in_rev-vdW-DF2": {"copies_by_their_bonds": {"H to 3 Pt": 1}, "bonds_to_the_slab_Å": {"H–Pt": "1.86 to 1.87"}, "mean_bader_charge_e": -0.05, "work_function_eV": 5.93, "largest_move_of_a_slab_atom_Å": 0.06, "the_last_copy's_wavenumbers_cm-1": "592 625 1019", "structure_Å": "H 2.25 8.71 0.89"}}, {"copies": 3, "per_nm²": 2.3, "each_further_copy_eV": {"rev-vdW-DF2": -0.45, "r²SCAN+rVV10": -0.59, "optB88-vdW": -0.38, "RPBE": -0.3, "range": "0.29 eV, 67% of their mean size (0.21 eV without RPBE)", "signs": "agree"}, "mean_of_all_copies_eV": {"rev-vdW-DF2": -0.45, "r²SCAN+rVV10": -0.59, "optB88-vdW": -0.38, "RPBE": -0.3}, "in_rev-vdW-DF2": {"copies_by_their_bonds": {"H to 3 Pt": 3}, "bonds_to_the_slab_Å": {"H–Pt": "1.86 to 1.88"}, "to_the_nearest_other_copy_Å": "2.83 to 2.84", "mean_bader_charge_e": -0.05, "work_function_eV": 5.89, "largest_move_of_a_slab_atom_Å": 0.1, "the_last_copy's_wavenumbers_cm-1": "625 634 1024", "structure_Å": "H -2.21 5.35 0.90; H 4.77 7.59 0.90; H 7.37 6.46 0.91"}}, {"copies": 6, "per_nm²": 4.7, "each_further_copy_eV": {"rev-vdW-DF2": -0.42, "r²SCAN+rVV10": -0.55, "optB88-vdW": -0.34, "RPBE": -0.27, "range": "0.28 eV, 71% of their mean size (0.21 eV without RPBE)", "signs": "agree"}, "mean_of_all_copies_eV": {"rev-vdW-DF2": -0.43, "r²SCAN+rVV10": -0.57, "optB88-vdW": -0.36, "RPBE": -0.29}, "in_rev-vdW-DF2": {"copies_by_their_bonds": {"H to 3 Pt": 6}, "bonds_to_the_slab_Å": {"H–Pt": "1.84 to 1.89"}, "to_the_nearest_other_copy_Å": "2.79 to 2.92", "mean_bader_charge_e": -0.04, "work_function_eV": 5.81, "largest_move_of_a_slab_atom_Å": 0.11, "the_last_copy's_wavenumbers_cm-1": "557 658 1053", "structure_Å": "H 1.33 -4.07 0.93; H 7.98 0.91 0.93; H 4.53 10.40 0.93; H -0.95 15.29 0.94; H 10.92 -2.93 0.94; H 2.47 5.90 0.93"}}, {"copies": 9, "per_nm²": 7.0, "each_further_copy_eV": {"rev-vdW-DF2": -0.39, "r²SCAN+rVV10": -0.52, "optB88-vdW": -0.32, "RPBE": -0.25, "range": "0.27 eV, 73% of their mean size (0.20 eV without RPBE)", "signs": "agree"}, "mean_of_all_copies_eV": {"rev-vdW-DF2": -0.42, "r²SCAN+rVV10": -0.56, "optB88-vdW": -0.35, "RPBE": -0.27}, "in_rev-vdW-DF2": {"copies_by_their_bonds": {"H to 3 Pt": 9}, "bonds_to_the_slab_Å": {"H–Pt": "1.83 to 1.89"}, "to_the_nearest_other_copy_Å": "2.78 to 2.88", "mean_bader_charge_e": -0.04, "work_function_eV": 5.72, "largest_move_of_a_slab_atom_Å": 0.12, "the_last_copy's_wavenumbers_cm-1": "596 662 1075", "structure_Å": "H 2.32 8.62 0.95; H 5.39 2.09 0.97; H 0.36 4.26 0.94; H 3.11 0.34 0.96; H -2.24 5.44 0.94; H 7.65 3.77 0.96; H 8.07 0.90 0.97; H -1.89 2.56 0.96; H -0.35 9.73 0.97"}}, {"copies": 12, "per_nm²": 9.3, "each_further_copy_eV": {"rev-vdW-DF2": -0.35, "r²SCAN+rVV10": -0.48, "optB88-vdW": -0.27, "RPBE": -0.2, "range": "0.28 eV, 86% of their mean size (0.21 eV without RPBE)", "signs": "agree"}, "mean_of_all_copies_eV": {"rev-vdW-DF2": -0.4, "r²SCAN+rVV10": -0.54, "optB88-vdW": -0.33, "RPBE": -0.26}, "in_rev-vdW-DF2": {"copies_by_their_bonds": {"H to 3 Pt": 12}, "bonds_to_the_slab_Å": {"H–Pt": "1.84 to 1.90"}, "to_the_nearest_other_copy_Å": "2.77 to 2.82", "mean_bader_charge_e": -0.04, "work_function_eV": 5.62, "largest_move_of_a_slab_atom_Å": 0.11, "the_last_copy's_wavenumbers_cm-1": "535 676 1093", "structure_Å": "H 7.67 3.65 0.98; H 5.05 4.76 0.97; H 0.68 1.53 0.98; H 10.30 2.60 0.98; H 7.42 6.47 0.98; H 4.78 7.53 0.98; H -5.08 9.26 0.98; H 4.48 10.35 0.98; H 3.24 0.38 0.95; H 2.16 8.65 0.96; H -2.17 5.41 0.97; H 7.94 0.90 0.97"}}, {"copies": 15, "per_nm²": 11.7, "each_further_copy_eV": {"rev-vdW-DF2": -0.32, "r²SCAN+rVV10": -0.45, "optB88-vdW": -0.24, "RPBE": -0.17, "range": "0.28 eV, 95% of their mean size (0.21 eV without RPBE)", "signs": "agree"}, "mean_of_all_copies_eV": {"rev-vdW-DF2": -0.39, "r²SCAN+rVV10": -0.52, "optB88-vdW": -0.31, "RPBE": -0.24}, "in_rev-vdW-DF2": {"copies_by_their_bonds": {"H to 3 Pt": 15}, "bonds_to_the_slab_Å": {"H–Pt": "1.84 to 1.90"}, "to_the_nearest_other_copy_Å": "2.72 to 2.80", "mean_bader_charge_e": -0.03, "work_function_eV": 5.5, "largest_move_of_a_slab_atom_Å": 0.12, "the_last_copy's_wavenumbers_cm-1": "609 624 1093", "structure_Å": "H 0.69 1.46 0.99; H 2.87 3.09 0.98; H 7.69 3.69 0.99; H 0.30 4.29 0.98; H -5.04 9.25 0.98; H 2.18 8.68 0.99; H 7.43 6.49 0.99; H 4.50 10.35 1.00; H -2.22 5.42 0.99; H 2.52 5.95 0.98; H 5.12 4.79 0.99; H 7.99 0.86 0.99; H 4.81 7.58 0.99; H 10.27 2.58 1.00; H 5.41 1.93 0.98"}}, {"copies": 19, "per_nm²": 14.8, "each_further_copy_eV": {"rev-vdW-DF2": -0.28, "r²SCAN+rVV10": -0.41, "optB88-vdW": -0.19, "RPBE": -0.12, "range": "0.29 eV, 116% of their mean size (0.22 eV without RPBE)", "signs": "agree"}, "mean_of_all_copies_eV": {"rev-vdW-DF2": -0.36, "r²SCAN+rVV10": -0.5, "optB88-vdW": -0.29, "RPBE": -0.21}, "in_rev-vdW-DF2": {"copies_by_their_bonds": {"H to 3 Pt": 19}, "bonds_to_the_slab_Å": {"H–Pt": "1.86"}, "to_the_nearest_other_copy_Å": "2.80", "mean_bader_charge_e": -0.03, "work_function_eV": 5.33, "largest_move_of_a_slab_atom_Å": 0.08, "the_last_copy's_wavenumbers_cm-1": "635 637 1114", "structure_Å": "H 0.00 7.02 1.00; H 0.64 1.47 1.00; H 2.89 3.14 1.00; H -2.24 5.36 1.00; H 2.57 5.91 1.00; H 4.49 10.36 1.00; H 7.70 3.69 1.00; H 3.21 0.36 1.00; H 2.25 8.69 1.00; H -2.56 8.14 1.00; H -5.13 9.25 1.00; H -0.32 9.80 1.00; H 4.81 7.58 1.00; H 8.02 0.91 1.00; H 7.38 6.47 1.00; H 5.46 2.03 1.00; H 10.27 2.58 1.00; H 5.13 4.80 1.00; H 0.32 4.25 1.00"}}, {"copies": 22, "per_nm²": 17.1, "each_further_copy_eV": {"rev-vdW-DF2": 0.13, "r²SCAN+rVV10": 0.09, "optB88-vdW": 0.12, "RPBE": 0.27, "range": "0.18 eV, 118% of their mean size (0.04 eV without RPBE)", "signs": "agree"}, "mean_of_all_copies_eV": {"rev-vdW-DF2": -0.3, "r²SCAN+rVV10": -0.42, "optB88-vdW": -0.23, "RPBE": -0.15}, "in_rev-vdW-DF2": {"copies_by_their_bonds": {"H to 3 Pt": 10, "H to 2 Pt": 9, "H to 1 Pt": 3}, "bonds_to_the_slab_Å": {"H–Pt": "1.56 to 1.92"}, "to_the_nearest_other_copy_Å": "2.16 to 2.41", "mean_bader_charge_e": -0.01, "work_function_eV": 5.15, "largest_move_of_a_slab_atom_Å": 0.27, "the_last_copy_is_bonded": "H to 3 Pt", "the_last_copy's_wavenumbers_cm-1": "449 729 1145", "structure_Å": "H -2.28 5.40 0.96; H 0.00 6.95 1.02; H 0.01 9.36 1.17; H 7.36 6.42 0.96; H 2.52 0.25 1.30; H 4.80 0.49 1.57; H -0.04 0.03 1.57; H -0.24 4.22 1.20; H 7.76 3.71 0.96; H 2.25 8.69 0.95; H 4.88 7.62 1.02; H 3.34 2.59 1.30; H 0.90 2.13 1.30; H 5.72 2.54 1.20; H 10.25 2.52 1.03; H 1.99 4.45 1.57; H 7.96 0.95 1.02; H 5.09 4.86 1.03; H 3.95 10.30 1.16; H 2.79 6.42 1.16; H -4.81 8.77 1.20; H -2.49 8.15 1.03"}}, {"copies": 28, "per_nm²": 21.8, "each_further_copy_eV": {"rev-vdW-DF2": 0.03, "r²SCAN+rVV10": -0.09, "optB88-vdW": 0.04, "RPBE": 0.18, "range": "0.27 eV, of values near zero (0.13 eV without RPBE)", "signs": "differ"}, "mean_of_all_copies_eV": {"rev-vdW-DF2": -0.23, "r²SCAN+rVV10": -0.35, "optB88-vdW": -0.17, "RPBE": -0.08}, "in_rev-vdW-DF2": {"copies_by_their_bonds": {"H to 1 Pt": 19, "H to 3 Pt": 9}, "bonds_to_the_slab_Å": {"H–Pt": "1.56 to 1.93"}, "to_the_nearest_other_copy_Å": "1.94 to 2.44", "mean_bader_charge_e": 0.01, "work_function_eV": 4.61, "largest_move_of_a_slab_atom_Å": 0.21, "the_last_copy_is_bonded": "H to 3 Pt", "the_last_copy's_wavenumbers_cm-1": "536 950 1186", "structure_Å": "H -2.13 5.39 0.89; H 6.96 4.95 1.65; H 6.27 7.44 1.63; H 9.00 3.85 1.69; H -3.53 9.42 1.77; H -5.29 9.17 0.89; H -0.58 8.29 1.63; H -0.33 5.56 1.64; H 5.18 4.84 0.88; H 10.38 2.60 0.89; H 7.28 2.28 1.65; H 3.94 6.25 1.64; H 5.04 0.24 1.68; H 0.17 0.41 1.66; H 4.08 8.57 1.67; H 1.54 6.94 1.65; H -0.03 2.93 1.64; H 2.09 1.96 1.63; H 9.26 1.05 1.67; H 5.48 2.08 0.88; H 4.50 10.36 0.89; H 1.16 10.21 1.64; H 4.09 3.30 1.67; H 1.95 4.48 1.61; H 2.20 8.72 0.87; H -3.58 6.62 1.68; H 3.21 0.52 0.89; H -2.39 8.04 0.91"}}, {"copies": 30, "per_nm²": 23.3, "each_further_copy_eV": {"rev-vdW-DF2": 0.42, "r²SCAN+rVV10": 0.33, "optB88-vdW": 0.5, "RPBE": 0.54, "range": "0.21 eV, 47% of their mean size (0.17 eV without RPBE)", "signs": "agree"}, "mean_of_all_copies_eV": {"rev-vdW-DF2": -0.18, "r²SCAN+rVV10": -0.3, "optB88-vdW": -0.13, "RPBE": -0.04}, "in_rev-vdW-DF2": {"copies_by_their_bonds": {"H to 1 Pt": 19, "H to 3 Pt": 11}, "bonds_to_the_slab_Å": {"H–Pt": "1.56 to 1.93"}, "to_the_nearest_other_copy_Å": "1.91 to 2.57", "copies_under_a_slab_atom": 1, "mean_bader_charge_e": 0.01, "work_function_eV": 4.51, "largest_move_of_a_slab_atom_Å": 0.28, "the_last_copy_is_bonded": "H to 1 Pt", "the_last_copy's_wavenumbers_cm-1": "552 631 2128", "structure_Å": "H 3.27 0.48 0.94; H 1.79 4.69 1.65; H 5.53 1.98 0.90; H 5.19 4.97 0.90; H -0.05 2.94 1.64; H 3.91 6.26 1.63; H 5.07 0.20 1.69; H 0.09 0.37 1.68; H -0.37 5.58 1.67; H 1.53 7.00 1.66; H 10.38 2.59 0.90; H -3.56 9.41 1.84; H 6.97 4.93 1.65; H 7.31 2.28 1.64; H 6.86 9.16 0.93; H -2.56 8.15 -1.60; H 2.21 8.73 0.88; H -2.39 8.04 0.96; H 6.25 7.43 1.66; H 4.07 8.57 1.67; H -0.57 8.30 1.69; H 4.47 10.35 0.90; H -3.59 6.61 1.75; H 1.18 10.23 1.64; H -2.13 5.37 0.93; H 9.26 1.06 1.67; H 9.01 3.83 1.70; H 2.81 3.21 0.91; H 4.52 3.35 1.77; H 1.90 1.67 1.69"}}], "denser_layers": "The search stopped at our limit of 24 copies a nm². The last rows may lie past any real saturation.", "whether_the_methods_agree_on_further_copies": {"margin_eV": 0.05, "on_each_member's_sign": {"agree": 9, "disagree": 1}, "on_each_pair's_order": {"agree": 37, "disagree": 0, "too_close_to_tell": 8}}, "run_times": ["a search for a fragment's layers with the learned potential PET-MAD (106 atoms): 1,472 s on 16 vCPUs (AMD EPYC).", "anneals by molecular dynamics, and relaxations with a learned potential, and not DFT, 10 runs (77 to 106 atoms): 25 to 132 s each on one shared H100.", "relaxations with a learned potential, and not DFT, 10 runs (77 to 106 atoms): 1 to 2 s each on one shared H100.", "rev-vdW-DF2 relaxation of a slab in our DFT code, 42 runs (76 to 106 atoms): 45 to 425 s each on 16 vCPUs (AMD EPYC, Intel Xeon).", "rev-vdW-DF2 single point on a slab in our DFT code, with a search for lower electronic states, 12 runs (76 to 106 atoms): 46 to 1,230 s each on 16 vCPUs (AMD EPYC, Intel Xeon).", "r²SCAN+rVV10 single point on a slab in our DFT code, with a search for lower electronic states, 11 runs (76 to 106 atoms): 170 to 856 s each on 16 vCPUs (AMD EPYC, Intel Xeon).", "optB88-vdW single point on a slab in our DFT code, with a search for lower electronic states, 11 runs (76 to 106 atoms): 54 to 221 s each on 16 vCPUs (AMD EPYC, Intel Xeon).", "RPBE single point on a slab in our DFT code, with a search for lower electronic states, 11 runs (76 to 106 atoms): 37 to 189 s each on 16 vCPUs (AMD EPYC, Intel Xeon).", "rev-vdW-DF2 force constants of an adsorbate by finite differences in our DFT code, 10 runs (77 to 106 atoms): 126 to 249 s each on 16 vCPUs (AMD EPYC, Intel Xeon)."]}